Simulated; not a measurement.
{"film": "Ru", "face": "Ru(0001)", "precursor": "Ru(Me-amd)2(CO)2", "co_reactants": ["SiH4"], "abbreviations": {"HMe-amd": "N,N'-dimethylacetamidine, C4H10N2", "Me-amd": "N,N'-dimethylacetamidinate, C4H9N2"}, "about": "A calculated cycle of thermal atomic layer deposition (ALD), in growth on one face of the film itself, so it says nothing of nucleation on another material. Its values are calculated, and use a measurement only where they say so. The precursor and the process may never have been tried, and volatility wasn't calculated. * marks an adsorbed species, (g) a gas and (s) a solid. Formulas show which atoms are joined, and no multiple bonds.", "caveat": "In rev-vdW-DF2's tests of this slab with Cl, CO and an adatom, a finer k-mesh than the energies' moved an energy of adsorption by up to 0.01 eV (0.5%), a wider cell (where the site was the same) by 0.01 eV (0.6%), and more held layers by 0.07 eV (3.3%), where the percentages are of those energies' mean size.", "series": ["Thermal ALD on Ru(0001) with SiH4, in which the metal's precursor changes", "Thermal ALD on Ru(0001) from Ru(Me-amd)2(CO)2, in which the co-reactant changes", "Thermal ALD from Ru(Me-amd)2(CO)2 and SiH4, in which the film or its face changes"], "conditions": "Ru(Me-amd)2(CO)2 at 10 Pa for 2 s, then SiH4 at 100 Pa for 10 s, each followed by 5 s in vacuum.", "method": {"slab": "The slab was cut from the crystal at rev-vdW-DF2's lattice (a = 2.711, c = 4.276 Å), and is 6.4 Å thick, with its lowest 50% of atoms held.", "dft": "Plane-wave PAW DFT in our DFT code. Each adsorbed fragment and each step was calculated alone on a slab about 11 to 14 Å wide. Learned potentials proposed poses and paths, and rev-vdW-DF2 gave the structures and the adsorbates' harmonic vibrations. r²SCAN+rVV10, optB88-vdW and RPBE are single points on those. optB88-vdW is close kin to rev-vdW-DF2, so their agreement shows little. RPBE has no dispersion, and can leave a molecule unbound on those structures, which acts as a false barrier to its landing, so its kinetics means little for bulky precursors.", "network": "The steps were listed by rule: the loss of each ligand, the scissions of small fragments, chosen transfers of H and of ligands, and the ways to volatile products. A step outside that list may be faster. A metal complex or silane that any of our cycles doses is taken only in the pose in which it lands, even where a step makes it on the face. Some have a form that is lower by 0.2 to about 2 eV, so such a step can be far too slow. A larger ligand breaks down only by the one or two routes that a rough search with the learned potential PET-MAD found easiest, and takes H in one order. That choice matters: for one Ru precursor, adding other cycles' carbon fragments cut the growth 7 to 600 times, and the precursor's own deposition thousands of times.", "rates": "Harmonic transition-state theory, on the adsorbates' own modes less a saddle's lowest, with those under 50 cm⁻¹ raised to that, and ideal gases with their full entropy. There's no tunnelling, and equivalent paths count once. Diffusion and a molecule's landing in its adsorbed state are assumed to have no barrier. An atom joins or leaves a solid, with no barrier, as a bare adatom. On a flat face a lone one usually lies well above the solid, so the last ligand may leave more easily at a real step or island. A metal atom can also do so with one of the face's O, as at a kink, and in a further run with one halogen. Either can give etching, which may or may not be real. Where DFT's layers of a compound film's own elements, or of Al or Zn, gather into islands, atoms also pass straight between those and the solids, which can speed etching as well as growth, though a step's values are a lone adatom's. Other atoms first have to leave theirs.", "simulation": "Our own mean-field rate equations, with 15 sites a nm² and nothing fitted to measurements, ran from the clean face for up to 100 cycles. Residues can go on building up for thousands, so even a growth that isn't marked as still changing may later fall, or stop. By-products never return, one with a metal, Si or B but no C or H leaves no faster than its vapour pressure in that functional allows (where it isn't also a reactant, and the calculated solids and 100 Pa of O2 can make it up; RPBE's is often many powers of ten above the others', and can give false etching), and the face keeps its structure. In a cycle, residues stay on top and block the face, and a solid that their chemical potentials favour is only noted. The precursor was also run by itself, on the steps that all its cycles on this face share, and once more with its metal's carbides, nitrides, oxides and phosphides free to grow and one atomic layer of the film within reach. Any carbon of its own can also become graphite, with no barrier, in a third such run, and in no other. In those three its own O, and its N except on a nitride, are crowded as its other fragments are. No other solid has a surface of its own, so the model can miss the growth of an oxide that ends a real window. The cycles ended sooner only where they repeated exactly, or were very slow to integrate. Any others are marked as still changing if their deposit varied by over 5% plus 0.005 atoms a nm² in the last 30, unless they swing. A swing's mean can depend on the time steps. Si or B that nothing takes up stays adsorbed, so its dose limits itself by assumption. Bare foreign adatoms that are under 1e-20 a site name no solid, unless the face also holds islands of them, or bare carbon chains.", "crowding": "A fragment's binding weakens as in DFT's layers of it, or of one with the same two or more atoms other than H, and steeply beyond the densest, which a small cell can make too sharp for a large ligand. Any other, and NH3, is raised by the layer's spreading pressure times its van der Waals footprint, and if it's volatile by at most its binding. Any attraction in DFT's layers is left out, unless single atoms gather into islands. A gas with a calculated vapour pressure counts as volatile above 1e-4 Pa, a sharp switch that can itself start or stop the growth. Only this cycle's own layers lend their curves, so another cycle on this face may crowd the same fragment differently. A molecule that may lie on top of the layer takes almost no room, so one that evaporates slowly can pile up past a layer. A metal complex's saddle is raised as its reactants are, and any other by the mean of its two sides. There are no hydrogen bonds between unlike species, so NH3 and H2O are hindered too much. In 5678 of our rev-vdW-DF2 calculations of a fragment or a saddle in a layer of another, made after this rule was chosen, the mean rise was 0.52 eV, and 0.80 eV by this rule, whose mean error was 0.50 eV (77% of the rises' mean size). 40% of those layers were of O, CO, Cl or F, and 75% on pure metals. A full layer can jam, since a step's products need their whole size in it, which can give a false lack of growth. Growth can be very sensitive to those sizes: making one residue 7% smaller cut one cycle's a hundredfold, and giving fragments that differ only in H their own sizes, in place of one, moved some onsets by over 200 K, in several functionals alike. The model also assumes that H crowds only H, that bare metal atoms crowd only each other, that a co-reactant's own O, N, halogen, Si, B, Al or Zn species crowd only each other (but for O beside a halide or oxide precursor), and that all the rest crowd each other. In DFT's layers those groups do crowd each other. The assumption stands in for a real layer's defects and for reactions on top of it, so the groups' amounts can add up to more than a real face holds. One further run has a single group. Where a layer was calculated in two cells, and its lone fragment binds more strongly in the wider one than in the narrower, that gain counts as part of the crowding here, also for the fragments that take its curve, and so isn't in the printed steps."}, "checks_against_measurements": ["This model missed our pass mark against published processes (70% of each outcome right, and temperatures within 50 K, better than guessing their median and 75% in order). So did an earlier version, whose cases guided its changes. It ran at its own doses, on flat faces, and is fitted to no case, but wasn't built blind to any. Growth counted, self-limited or not, at any temperature that the paper tried, unless one foreign solid stayed favoured. The figures are rev-vdW-DF2's. Its new cases are too few for a pass. Of 6 processes that grew the metal, it grew it in 3, but all of those are just old cases with one more dose. In 6 that grew an oxide or a nitride, it grew no metal, but nothing else either. For 7 precursors, its temperatures of decomposition were a mean 219 K from the published ones (42% of the absolute temperature; +162 K with its sign), or 120 K (23%; +40 K) if their carbon can become graphite, against 85 K for guessing their median. Many of the published ones are only upper bounds, and one is disputed. On the old cases, which are no test of the changes, it grew the metal in 19 of the 24 that did (RPBE in 4, and rev-vdW-DF2 in 2 if every adsorbate crowds every other), and wrongly in 3 of the 11 that didn't. It was off by 78 K (16%; +58 K) in 18 lowest reported temperatures of growth, against 47 K for guessing, and by 267 K (50%; +255 K) in 8 of decomposition, or 126 K (24%; +37 K) with graphite, against 86 K. Temperatures outside 50 to 650 °C count as those ends, and without graphite 9 of the 15 precursors didn't decompose below 650 °C. Most of the processes that grew the metal burn the ligands of Ru, Rh or Ir, and none confirms the model's growth from a chloride, or of a silicide or an aluminide.", "Against the tabulated enthalpies of 26 whole reactions of 12 precursors (halides, carbonyls and RuO₄), for each molecule of precursor, the mean absolute error was 1.57 eV (47% of the mean size) in rev-vdW-DF2, 1.59 (47%) in r²SCAN+rVV10, 1.94 (57%) in optB88-vdW and 1.76 (52%) in RPBE. Every one was too far uphill in every method, so the methods' spread doesn't show this error. VASP repeated three of them in all but RPBE, and was a further 0.05 to 0.36 eV uphill (2% to 13% of the error). In rev-vdW-DF2, 93 differences between them of over 0.3 eV (5.1 on average) were 15% off, and 95% had the right sign. So rev-vdW-DF2 missed our pass mark (0.5 eV and 15%). For 3 that burn two precursors' ligands, the mean absolute error was 5.53 eV (8.9% of the mean size) in rev-vdW-DF2, 4.46 (7.1%) in r²SCAN+rVV10, 5.67 (9.1%) in optB88-vdW and 4.88 (7.8%) in RPBE. So rev-vdW-DF2 missed our pass mark (the same).", "Against 15 barriers of small molecules on Ru, Rh, Ir and NiAl, derived from measurements (three are those of functionals that match molecular beams, one of them RPBE), the mean absolute error was 0.41 eV (46% of the mean size) in rev-vdW-DF2, 0.50 (55%) in r²SCAN+rVV10, 0.35 (39%) in optB88-vdW and 0.16 (18%) in RPBE. On average rev-vdW-DF2 put the 7 from the gas 0.56 eV (77%) too low, the 5 splittings on the surface 0.29 eV (31%) too low and the 3 recombinations 0.28 eV (22%) too high. In rev-vdW-DF2, 29 differences between them of over 0.2 eV (0.87 on average) were 58% off, and 86% had the right sign. So rev-vdW-DF2 missed our pass mark (0.2 eV and 25%, with differences under 50% off and 85% right in sign). RPBE met it. Trends between faces are barely tested. No measured case had a halogen, a precursor or a large ligand, or was on Mo or a silicide.", "Against 9 binding energies of H, O and small molecules on Ru, Rh and Ir, derived from measurements, the mean absolute error was 0.33 eV (29% of the mean size) in rev-vdW-DF2, 0.49 (43%) in r²SCAN+rVV10, 0.33 (29%) in optB88-vdW and 0.29 (25%) in RPBE. In rev-vdW-DF2, all of them were too strong. RPBE's error is mostly that of NH₃ and two alkanes, which it binds too weakly or not at all. In rev-vdW-DF2, 7 differences between them of over 0.2 eV (0.61 on average) were 25% off, and 100% had the right sign. So rev-vdW-DF2 missed our pass mark (0.2 eV and 25%, with differences under 50% off and 85% right in sign). Trends between faces are barely tested. No measured case had a halogen, a precursor or a large ligand, or was on Mo or a compound."], "this_network": {"fragments": 92, "steps": {"with a saddle": 137, "with no saddle on their lowest proposed path": 3, "with an estimated top": 2, "dropped, since a fragment of theirs falls apart by itself": 2}, "layers": 20}, "how_steps_are_given": "Each functional's list is the reaction energy and the barrier (electronic, in eV), and log10 of the rate constant per second at 200, 300 and 400 °C. All are for the bare face, and count from reactants that lie apart, so crowding changes them. A rate is the constant times each reactant's coverage, and a landing's is for one site at its dose's pressure. The bonds and the prefactor are rev-vdW-DF2's, and the prefactor goes with the electronic barrier at 300 °C. The lists of fastest steps rank only scissions, chosen transfers and desorption, and not additions or most other reverse steps, which may be faster.", "cycle": {"simulation": "rev-vdW-DF2's at 400 °C", "outcome": "no growth of Ru, with solid SiC favoured", "route": "A closed route for one unit of film, which doesn't run at any useful rate. It's pieced together from the commonest steps in any of that simulation's cycles, with a preference for taking up a co-reactant and for ordinary by-products.", "net": {"reaction": "Ru(Me-amd)2(CO)2(g) + SiH4(g) → Ru(s) + SiH3N(C(CH3)(NCH3))(CH3)(g) + CH3NHCHCH2(g) + CH2NH(g) + 2 CO(g)", "electronic energy, and free energy at 200, 300 and 400 °C with each gas at 1 bar, in eV": {"rev-vdW-DF2": [2.64, 0.28, -0.19, -0.65], "r²SCAN+rVV10": [2.83, 0.47, 0.0, -0.46], "optB88-vdW": [2.68, 0.32, -0.15, -0.61], "RPBE": [1.95, -0.41, -0.87, -1.33]}, "agreement": "The functionals disagree on the sign at 300 °C, where they differ by up to 0.87 eV, or 288% of its mean size.", "by_other_methods": {"about": "Enthalpy at 298 K, partly from measurement. The gases and the solid's free atoms are in each method, in Gaussians, with rev-vdW-DF2's vibrations. The atoms condense by their elements' measured enthalpies of sublimation (CRC Handbook, 2000), and a compound forms from its elements in rev-vdW-DF2. It has no spin–orbit coupling, whose lowering of a heavy atom would put deposition further downhill. No rate or simulation uses it. Against the tabulated enthalpies of 12 reductions of gaseous halides and oxides by H₂, the mean absolute error was 0.46 eV (20% of the mean size) in ωB97M-V, 0.55 (23%) in ωB97M(2) and 0.35 (15%) in CCSD(T). So ωB97M-V missed our pass mark (0.5 eV and 15%). On the 26 reactions by which the slabs' methods were checked, the mean absolute error was 0.72 eV (21% of the mean size) in ωB97M-V, 0.85 (25%) in ωB97M(2) and 0.32 (9.4%) in CCSD(T). On the 3 that burn ligands, the mean absolute error was 1.68 eV (2.7% of the mean size) in ωB97M-V, 1.68 (2.7%) in ωB97M(2) and 0.32 (2.1%) in CCSD(T) (on the 1 that gave a value). No scored case had Rh or Ir.", "enthalpy_at_25_°C_eV": {"CCSD(T)": 1.74, "ωB97M-V": 1.19, "ωB97M(2)": 2.08}}}, "doses": [{"dose": "Ru(Me-amd)2(CO)2", "sum": "Ru(Me-amd)2(CO)2(g) + 4 CHC* + Si* → Ru(s) + SiH3N(C(CH3)(NCH3))(CH3)(g) + CH3NHCHCH2(g) + CH2NH(g) + 2 CO(g) + 4 C2*", "steps": [{"step": "Ru(Me-amd)2(CO)2(g) → Ru(Me-amd)2(CO)2*", "rev-vdW-DF2": [-4.72, 0.0, 3.6, 3.6, 3.6], "r²SCAN+rVV10": [-5.53, 0.0, 3.6, 3.6, 3.6], "optB88-vdW": [-4.61, 0.0, 3.6, 3.6, 3.6], "RPBE": [-0.78, 0.0, 0.0, -1.4, -2.3]}, {"step": "Ru(Me-amd)2(CO)2* → Ru(Me-amd)(CO)2* + Me-amd*", "note": "Its top is the highest of several saddles.", "rev-vdW-DF2": [-0.67, 0.33, 10.3, 10.9, 11.4], "r²SCAN+rVV10": [-0.61, 0.4, 9.6, 10.3, 10.9], "optB88-vdW": [-0.58, 0.22, 11.4, 11.9, 12.2], "RPBE": [-0.78, 0.0, 13.0, 13.1, 13.1], "bonds_at_the_saddle": "Ru–N 2.71 Å", "log10_prefactor": 13.8}, {"step": "Ru(Me-amd)(CO)2* → Ru(Me-amd)(CO)* + CO*", "rev-vdW-DF2": [0.04, 0.51, 7.8, 8.8, 9.5], "r²SCAN+rVV10": [0.01, 0.49, 8.0, 9.0, 9.6], "optB88-vdW": [-0.08, 0.45, 8.4, 9.3, 9.9], "RPBE": [-0.53, 0.31, 9.9, 10.5, 10.9], "bonds_at_the_saddle": "Ru–O 2.88 Å", "log10_prefactor": 13.2}, {"step": "Ru(Me-amd)(CO)* → Ru(CO)* + Me-amd*", "rev-vdW-DF2": [0.25, 0.49, 8.0, 8.9, 9.6], "r²SCAN+rVV10": [0.22, 0.5, 7.9, 8.8, 9.4], "optB88-vdW": [0.31, 0.5, 8.0, 8.9, 9.5], "RPBE": [0.23, 0.44, 8.6, 9.4, 9.9], "bonds_at_the_saddle": "Ru–N 3.60 Å", "log10_prefactor": 13.2}, {"step": "Me-amd* → CH3NC(CH3)NCH2* + H*", "rev-vdW-DF2": [-0.42, 0.44, 10.0, 10.6, 11.1], "r²SCAN+rVV10": [-0.42, 0.48, 9.7, 10.3, 10.8], "optB88-vdW": [-0.33, 0.54, 9.0, 9.8, 10.4], "RPBE": [-0.32, 0.51, 9.3, 10.0, 10.5], "bonds_at_the_saddle": "C–H 1.50 Å", "log10_prefactor": 14.5}, {"step": "CH3NC(CH3)NCH2* → CH3NC(CH3)NCH* + H*", "rev-vdW-DF2": [-0.17, 0.47, 9.4, 10.0, 10.5], "r²SCAN+rVV10": [-0.23, 0.43, 9.7, 10.3, 10.8], "optB88-vdW": [-0.07, 0.56, 8.4, 9.2, 9.8], "RPBE": [-0.11, 0.51, 8.9, 9.7, 10.2], "bonds_at_the_saddle": "C–H 1.53 Å", "log10_prefactor": 14.1}, {"step": "CH3NC(CH3)NCH* → CH3NC(CH3)NC* + H*", "rev-vdW-DF2": [-0.12, 0.59, 8.0, 8.8, 9.5], "r²SCAN+rVV10": [-0.23, 0.51, 8.7, 9.5, 10.0], "optB88-vdW": [-0.08, 0.63, 7.4, 8.4, 9.1], "RPBE": [-0.24, 0.55, 8.4, 9.2, 9.7], "bonds_at_the_saddle": "C–H 1.45 Å", "log10_prefactor": 14.0}, {"step": "CH3NC(CH3)NC* → CH2NC(CH3)NC* + H*", "rev-vdW-DF2": [-0.36, 0.4, 10.1, 10.6, 10.9], "r²SCAN+rVV10": [-0.37, 0.43, 9.8, 10.3, 10.7], "optB88-vdW": [-0.26, 0.5, 9.0, 9.7, 10.2], "RPBE": [-0.19, 0.55, 8.5, 9.3, 9.8], "bonds_at_the_saddle": "C–H 1.55 Å", "log10_prefactor": 14.1}, {"step": "CH2NC(CH3)NC* → CHNC(CH3)NC* + H*", "rev-vdW-DF2": [-0.36, 0.27, 11.5, 11.8, 12.0], "r²SCAN+rVV10": [-0.37, 0.27, 11.5, 11.8, 12.0], "optB88-vdW": [-0.26, 0.36, 10.5, 10.9, 11.3], "RPBE": [-0.25, 0.36, 10.5, 11.0, 11.3], "bonds_at_the_saddle": "C–H 1.59 Å", "log10_prefactor": 14.1}, {"step": "CHNC(CH3)NC* → CNC(CH3)NC* + H*", "rev-vdW-DF2": [-0.25, 0.38, 10.2, 10.7, 11.0], "r²SCAN+rVV10": [-0.33, 0.17, 12.4, 12.5, 12.6], "optB88-vdW": [-0.22, 0.47, 9.2, 9.8, 10.3], "RPBE": [-0.37, 0.57, 8.1, 8.9, 9.6], "bonds_at_the_saddle": "C–H 1.50 Å", "log10_prefactor": 14.0}, {"step": "CNC(CH3)NC* → CNC(CH2)NC* + H*", "rev-vdW-DF2": [0.04, 0.83, 4.1, 5.4, 6.3], "r²SCAN+rVV10": [-0.16, 0.68, 5.8, 6.7, 7.5], "optB88-vdW": [0.24, 1.04, 2.0, 3.6, 4.8], "RPBE": [0.69, 1.44, -2.3, 0.1, 1.8], "bonds_at_the_saddle": "C–H 1.53 Å", "log10_prefactor": 12.7}, {"step": "CNC(CH2)NC* → CH2CNC* + CN*", "rev-vdW-DF2": [0.17, 1.08, 2.7, 4.6, 6.0], "r²SCAN+rVV10": [0.11, 1.14, 2.1, 4.1, 5.6], "optB88-vdW": [0.14, 1.07, 2.8, 4.7, 6.1], "RPBE": [0.07, 1.06, 2.9, 4.8, 6.2], "bonds_at_the_saddle": "N–C 2.01 Å", "log10_prefactor": 14.1}, {"step": "Ru(CO)* → Ru* + CO*", "rev-vdW-DF2": [-0.19, 0.27, 10.0, 10.5, 10.9], "r²SCAN+rVV10": [-0.21, 0.27, 9.9, 10.5, 10.8], "optB88-vdW": [-0.22, 0.26, 10.1, 10.5, 10.9], "RPBE": [-0.22, 0.31, 9.6, 10.2, 10.6], "bonds_at_the_saddle": "Ru–C 2.84 Å", "log10_prefactor": 12.9}, {"step": "CHC* → C2* + H*", "times": "4", "rev-vdW-DF2": [0.48, 1.31, 0.7, 2.9, 4.5], "r²SCAN+rVV10": [0.42, 1.31, 0.7, 2.9, 4.5], "optB88-vdW": [0.52, 1.35, 0.3, 2.6, 4.2], "RPBE": [0.55, 1.37, 0.0, 2.4, 4.0], "bonds_at_the_saddle": "C–H 1.60 Å", "log10_prefactor": 14.4}, {"step": "CH2CNC* + H* → CH2CNHC*", "rev-vdW-DF2": [-0.04, 1.19, 0.6, 2.8, 4.3], "r²SCAN+rVV10": [-0.01, 1.29, -0.6, 1.8, 3.5], "optB88-vdW": [-0.05, 1.22, 0.2, 2.5, 4.0], "RPBE": [-0.02, 1.23, 0.2, 2.4, 4.0], "bonds_at_the_saddle": "N–H 1.48 Å", "log10_prefactor": 13.2}, {"step": "CH2CNHC* + H* → CH2CNHCH*", "rev-vdW-DF2": [0.26, 0.72, 5.4, 6.8, 7.7], "r²SCAN+rVV10": [0.33, 0.76, 5.0, 6.5, 7.5], "optB88-vdW": [0.18, 0.72, 5.4, 6.8, 7.7], "RPBE": [0.18, 0.71, 5.5, 6.8, 7.8], "bonds_at_the_saddle": "C–H 1.46 Å", "log10_prefactor": 13.1}, {"step": "CH2CNHCH* + H* → CH2CNHCH2*", "rev-vdW-DF2": [0.12, 0.62, 6.6, 7.8, 8.6], "r²SCAN+rVV10": [0.2, 0.63, 6.5, 7.7, 8.5], "optB88-vdW": [0.02, 0.63, 6.4, 7.6, 8.5], "RPBE": [0.04, 0.63, 6.4, 7.6, 8.5], "bonds_at_the_saddle": "C–H 1.54 Å", "log10_prefactor": 13.2}, {"step": "CH2CNHCH2* + H* → CH3NHCCH2*", "rev-vdW-DF2": [0.2, 0.89, 3.6, 5.3, 6.5], "r²SCAN+rVV10": [0.25, 0.93, 3.2, 5.0, 6.2], "optB88-vdW": [0.12, 0.91, 3.4, 5.1, 6.3], "RPBE": [0.01, 0.87, 3.8, 5.5, 6.6], "bonds_at_the_saddle": "C–H 1.48 Å", "log10_prefactor": 13.1}, {"step": "CH3NHCCH2* + H* → CH3NHCHCH2*", "rev-vdW-DF2": [0.31, 0.65, 6.1, 7.3, 8.2], "r²SCAN+rVV10": [0.36, 0.69, 5.6, 6.9, 7.9], "optB88-vdW": [0.28, 0.64, 6.1, 7.3, 8.2], "RPBE": [0.28, 0.63, 6.2, 7.4, 8.3], "bonds_at_the_saddle": "C–H 1.52 Å", "log10_prefactor": 13.0}, {"step": "CH3NHCHCH2* → CH3NHCHCH2(g)", "rev-vdW-DF2": [2.11, 2.11, -3.5, 0.3, 3.0], "r²SCAN+rVV10": [2.43, 2.43, -6.9, -2.5, 0.6], "optB88-vdW": [1.97, 1.97, -2.1, 1.5, 4.0], "RPBE": [0.72, 0.72, 11.3, 12.5, 13.1], "log10_prefactor": 18.8}, {"step": "CN* + H* → CNH*", "rev-vdW-DF2": [0.2, 1.08, 2.2, 4.2, 5.6], "r²SCAN+rVV10": [0.31, 1.18, 1.2, 3.3, 4.8], "optB88-vdW": [0.18, 1.1, 2.0, 4.0, 5.4], "RPBE": [0.16, 1.07, 2.3, 4.3, 5.6], "bonds_at_the_saddle": "N–H 1.40 Å", "log10_prefactor": 13.7}, {"step": "CNH* + H* → CHNH*", "rev-vdW-DF2": [-0.05, 0.71, 5.5, 6.8, 7.8], "r²SCAN+rVV10": [0.03, 0.74, 5.1, 6.5, 7.5], "optB88-vdW": [-0.09, 0.7, 5.5, 6.8, 7.8], "RPBE": [-0.03, 0.68, 5.7, 7.0, 7.9], "bonds_at_the_saddle": "C–H 1.48 Å", "log10_prefactor": 13.0}, {"step": "CHNH* + H* → CH2NH*", "rev-vdW-DF2": [0.48, 0.6, 6.5, 7.7, 8.5], "r²SCAN+rVV10": [0.57, 0.63, 5.6, 7.0, 8.0], "optB88-vdW": [0.38, 0.61, 6.5, 7.6, 8.5], "RPBE": [0.4, 0.59, 6.7, 7.8, 8.6], "bonds_at_the_saddle": "C–H 1.50 Å", "log10_prefactor": 13.0}, {"step": "CH2NH* → CH2NH(g)", "rev-vdW-DF2": [1.95, 1.95, -2.5, 1.0, 3.4], "r²SCAN+rVV10": [2.14, 2.14, -4.5, -0.6, 2.1], "optB88-vdW": [1.87, 1.87, -1.6, 1.7, 4.1], "RPBE": [1.05, 1.05, 7.1, 8.9, 10.2], "log10_prefactor": 18.2}, {"step": "CO* → CO(g)", "times": "2", "rev-vdW-DF2": [2.03, 2.03, -5.3, -1.7, 0.8], "r²SCAN+rVV10": [2.22, 2.22, -7.3, -3.4, -0.6], "optB88-vdW": [1.99, 1.99, -4.8, -1.3, 1.1], "RPBE": [1.65, 1.65, -1.2, 1.7, 3.7], "log10_prefactor": 16.2}, {"step": "Si* + H* → SiH*", "rev-vdW-DF2": [0.24, 0.34, 9.9, 10.5, 11.0], "r²SCAN+rVV10": [0.25, 0.36, 9.6, 10.3, 10.8], "optB88-vdW": [0.18, 0.32, 10.1, 10.7, 11.1], "RPBE": [0.11, 0.3, 10.3, 10.9, 11.3], "bonds_at_the_saddle": "Si–H 2.09 Å", "log10_prefactor": 13.5}, {"step": "SiH* + H* → SiH2*", "rev-vdW-DF2": [0.13, 0.14, 11.5, 11.9, 12.1], "r²SCAN+rVV10": [0.11, 0.14, 11.7, 12.0, 12.2], "optB88-vdW": [0.11, 0.13, 11.7, 12.0, 12.3], "RPBE": [0.09, 0.12, 11.9, 12.2, 12.4], "bonds_at_the_saddle": "Si–H 2.31 Å", "log10_prefactor": 13.1}, {"step": "Me-amd* + SiH2* → SiH2N(C(CH3)(NCH3))(CH3)*", "rev-vdW-DF2": [0.13, 0.51, 7.1, 8.1, 8.8], "r²SCAN+rVV10": [0.17, 0.56, 6.6, 7.7, 8.4], "optB88-vdW": [0.16, 0.49, 7.3, 8.3, 8.9], "RPBE": [0.38, 0.51, 7.1, 7.9, 8.5], "bonds_at_the_saddle": "N–Si 2.41 Å", "log10_prefactor": 12.6}, {"step": "SiH2N(C(CH3)(NCH3))(CH3)* + H* → SiH3N(C(CH3)(NCH3))(CH3)(g)", "note": "No minimum was found for SiH3N(C(CH3)(NCH3))(CH3)*, whose pieces stand for it.", "rev-vdW-DF2": [4.35, 4.35, -25.7, -17.5, -11.8], "r²SCAN+rVV10": [4.95, 4.95, -32.0, -22.7, -16.3], "optB88-vdW": [4.05, 4.05, -22.5, -14.9, -9.6], "RPBE": [2.06, 2.06, -1.2, 2.7, 5.4], "log10_prefactor": 20.8}, {"step": "Ru* → Ru(s)", "reaction_energy_eV": {"rev-vdW-DF2": -1.34, "r²SCAN+rVV10": -1.37, "optB88-vdW": -1.26, "RPBE": -1.24}}]}, {"dose": "SiH4", "sum": "SiH4(g) + 4 C2* → 4 CHC* + Si*", "steps": [{"step": "SiH4(g) → SiH2* + 2 H*", "note": "No minimum was found for SiH4*, whose pieces stand for it.", "rev-vdW-DF2": [-3.37, 0.0, 5.2, 5.1, 5.1], "r²SCAN+rVV10": [-3.84, 0.0, 5.2, 5.1, 5.1], "optB88-vdW": [-3.06, 0.0, 5.2, 5.1, 5.1], "RPBE": [-2.54, 0.0, 5.2, 5.1, 5.1]}, {"step": "SiH2* → SiH* + H*", "rev-vdW-DF2": [-0.13, 0.01, 13.0, 13.1, 13.1], "r²SCAN+rVV10": [-0.11, 0.02, 13.0, 13.1, 13.1], "optB88-vdW": [-0.11, 0.02, 13.0, 13.1, 13.1], "RPBE": [-0.09, 0.03, 13.0, 13.1, 13.1], "bonds_at_the_saddle": "Si–H 2.31 Å", "log10_prefactor": 13.2}, {"step": "SiH* → Si* + H*", "rev-vdW-DF2": [-0.24, 0.1, 12.5, 12.6, 12.7], "r²SCAN+rVV10": [-0.25, 0.11, 12.4, 12.5, 12.6], "optB88-vdW": [-0.18, 0.14, 12.0, 12.2, 12.4], "RPBE": [-0.11, 0.19, 11.5, 11.8, 12.0], "bonds_at_the_saddle": "Si–H 2.09 Å", "log10_prefactor": 13.5}, {"step": "C2* + H* → CHC*", "times": "4", "rev-vdW-DF2": [-0.48, 0.82, 4.7, 6.3, 7.4], "r²SCAN+rVV10": [-0.42, 0.89, 4.1, 5.7, 6.9], "optB88-vdW": [-0.52, 0.83, 4.7, 6.3, 7.3], "RPBE": [-0.55, 0.82, 4.8, 6.3, 7.4], "bonds_at_the_saddle": "C–H 1.60 Å", "log10_prefactor": 13.5}]}]}, "competing_reactions": {"fastest_steps_of_each_reactant_and_ligand": {"Ru(Me-amd)2(CO)2*": [{"step": "Ru(Me-amd)2(CO)2* → Ru(Me-amd)(CO)2* + Me-amd*", "values": "as above"}, {"step": "Ru(Me-amd)2(CO)2* → Ru(Me-amd)2(CO)* + CO*", "rev-vdW-DF2": [-0.34, 0.25, 10.2, 10.6, 10.9], "r²SCAN+rVV10": [-0.25, 0.33, 9.3, 9.9, 10.3], "optB88-vdW": [-0.28, 0.25, 10.2, 10.6, 10.9], "RPBE": [-0.29, 0.36, 9.1, 9.7, 10.1], "bonds_at_the_saddle": "Ru–C 2.19 Å", "log10_prefactor": 12.8}, {"step": "Ru(Me-amd)2(CO)2* → Ru(CH3NC(CH3)NCH2)(Me-amd)(CO)2* + H*", "rev-vdW-DF2": [-0.48, 0.41, 9.9, 10.5, 10.9], "r²SCAN+rVV10": [-0.49, 0.45, 9.4, 10.1, 10.6], "optB88-vdW": [-0.4, 0.49, 9.0, 9.7, 10.3], "RPBE": [-0.42, 0.46, 9.3, 10.0, 10.5], "bonds_at_the_saddle": "C–H 1.45 Å", "log10_prefactor": 14.1}, {"step": "Ru(Me-amd)2(CO)2* → Ru(Me-amd)2(CO)2(g)", "rev-vdW-DF2": [4.72, 4.72, -25.3, -16.6, -10.4], "r²SCAN+rVV10": [5.53, 5.53, -33.9, -23.7, -16.5], "optB88-vdW": [4.61, 4.61, -24.2, -15.6, -9.6], "RPBE": [0.78, 0.78, 13.0, 13.1, 13.1], "log10_prefactor": 24.9}], "Me-amd*": [{"step": "Me-amd* → CH3NC(CH3)NCH2* + H*", "values": "as above"}], "CO*": [{"step": "CO* → CO(g)", "values": "as above"}, {"step": "CO* → C* + O*", "rev-vdW-DF2": [-0.25, 2.03, -8.7, -5.1, -2.5], "r²SCAN+rVV10": [-0.44, 2.07, -9.1, -5.4, -2.8], "optB88-vdW": [-0.18, 2.13, -9.8, -5.9, -3.2], "RPBE": [0.21, 2.42, -12.9, -8.5, -5.4], "bonds_at_the_saddle": "C–O 1.77 Å", "log10_prefactor": 12.8}]}, "the_precursor_alone": {"about": "One dose and purge of the precursor on the clean face at 400 °C, in rev-vdW-DF2's simulation.", "gases_given_off_less_taken_up_per_nm2": {"H2(g)": 21, "HCN(g)": 12, "CO(g)": 6.1, "Ru(Me-amd)2(CO)2(g)": -3.0, "C2H2(g)": 0.016}, "left_on_each_nm2": {"C2*": 5.8, "C*": 0.15, "CHC*": 0.15, "CH*": 0.098}, "one_of_its_routes": "Ru(Me-amd)2(CO)2(g) → Ru(s) + 4 HCN(g) + 2 CO(g) + 7 H2(g) + 2 C2*", "steps": [{"step": "Ru(Me-amd)2(CO)2(g) → Ru(Me-amd)2(CO)2*", "values": "as above"}, {"step": "Ru(Me-amd)2(CO)2* → Ru(Me-amd)(CO)2* + Me-amd*", "values": "as above"}, {"step": "Ru(Me-amd)(CO)2* → Ru(Me-amd)(CO)* + CO*", "values": "as above"}, {"step": "Ru(Me-amd)(CO)* → Ru(CO)* + Me-amd*", "values": "as above"}, {"step": "Me-amd* → CH3NC(CH3)NCH2* + H*", "times": "2", "values": "as above"}, {"step": "CH3NC(CH3)NCH2* → CH3NC(CH3)NCH* + H*", "times": "2", "values": "as above"}, {"step": "CH3NC(CH3)NCH* → CH3NC(CH3)NC* + H*", "times": "2", "values": "as above"}, {"step": "CH3NC(CH3)NC* → CH2NC(CH3)NC* + H*", "times": "2", "values": "as above"}, {"step": "CH2NC(CH3)NC* → CHNC(CH3)NC* + H*", "times": "2", "values": "as above"}, {"step": "CHNC(CH3)NC* → CNC(CH3)NC* + H*", "times": "2", "values": "as above"}, {"step": "CNC(CH3)NC* → CNC(CH2)NC* + H*", "times": "2", "values": "as above"}, {"step": "CNC(CH2)NC* → CH2CNC* + CN*", "times": "2", "values": "as above"}, {"step": "CH2CNC* → CH2C* + CN*", "times": "2", "rev-vdW-DF2": [-0.73, 0.45, 9.0, 9.8, 10.4], "r²SCAN+rVV10": [-0.88, 0.46, 8.9, 9.7, 10.3], "optB88-vdW": [-0.78, 0.44, 9.1, 9.9, 10.4], "RPBE": [-0.82, 0.43, 9.2, 10.0, 10.5], "bonds_at_the_saddle": "N–C 1.83 Å", "log10_prefactor": 13.8}, {"step": "Ru(CO)* → Ru* + CO*", "values": "as above"}, {"step": "CH2C* → CHC* + H*", "times": "2", "rev-vdW-DF2": [-0.1, 0.81, 6.2, 7.5, 8.4], "r²SCAN+rVV10": [-0.18, 0.77, 6.6, 7.8, 8.7], "optB88-vdW": [0.03, 0.94, 4.8, 6.3, 7.4], "RPBE": [0.05, 0.93, 4.9, 6.4, 7.4], "bonds_at_the_saddle": "C–H 1.48 Å", "log10_prefactor": 14.6}, {"step": "CHC* → C2* + H*", "times": "2", "values": "as above"}, {"step": "CN* + H* → HCN*", "times": "4", "rev-vdW-DF2": [0.1, 0.85, 4.3, 5.9, 7.0], "r²SCAN+rVV10": [0.2, 0.9, 3.7, 5.4, 6.6], "optB88-vdW": [0.11, 0.86, 4.2, 5.8, 6.9], "RPBE": [0.16, 0.84, 4.4, 6.0, 7.1], "bonds_at_the_saddle": "C–H 1.47 Å", "log10_prefactor": 13.4}, {"step": "HCN* → HCN(g)", "times": "4", "rev-vdW-DF2": [2.05, 2.05, -4.6, -0.9, 1.7], "r²SCAN+rVV10": [2.3, 2.3, -7.3, -3.1, -0.2], "optB88-vdW": [1.86, 1.86, -2.7, 0.7, 3.1], "RPBE": [1.21, 1.21, 4.3, 6.4, 8.0], "log10_prefactor": 17.1}, {"step": "CO* → CO(g)", "times": "2", "values": "as above"}, {"step": "2 H* → H2*, with no saddle by assumption", "times": "7", "note": "Many starts of H2* fell apart as they relaxed on the learned potential PET-MAD, so the simulation lets it split and rejoin with no saddle, beside any path that has one. DFT didn't test that.", "reaction_energy_eV": {"rev-vdW-DF2": 0.71, "r²SCAN+rVV10": 0.77, "optB88-vdW": 0.67, "RPBE": 0.66}}, {"step": "H2* → H2(g)", "times": "7", "rev-vdW-DF2": [0.52, 0.52, 9.1, 9.9, 10.5], "r²SCAN+rVV10": [0.69, 0.69, 7.3, 8.5, 9.3], "optB88-vdW": [0.44, 0.44, 9.9, 10.6, 11.1], "RPBE": [0.28, 0.28, 11.6, 12.0, 12.3], "log10_prefactor": 14.5}, {"step": "Ru* → Ru(s)", "values": "as above"}]}, "by_thermodynamics": {"about": "Each reactant's most favourable overall reaction by itself or with the film, whatever its rate, among the calculated solids and this network's gases, by rev-vdW-DF2's free energy at 300 °C.", "Ru(Me-amd)2(CO)2": {"reaction": "Ru(Me-amd)2(CO)2(g) → Ru(s) + 9/2 C(s) + CO2(g) + 2 N2(g) + 9/2 CH4(g)", "electronic energy, and free energy at 200, 300 and 400 °C with each gas at 1 bar, in eV": {"rev-vdW-DF2": [-3.36, -7.7, -8.5, -9.28], "r²SCAN+rVV10": [-3.4, -7.74, -8.54, -9.33], "optB88-vdW": [-3.38, -7.72, -8.52, -9.3], "RPBE": [-4.24, -8.58, -9.38, -10.17]}, "agreement": "The functionals agree on the sign at 300 °C, where they differ by up to 0.88 eV, or 10% of its mean size."}, "SiH4": {"reaction": "Ru(s) + SiH4(g) → RuSi(s) + 2 H2(g)", "electronic energy, and free energy at 200, 300 and 400 °C with each gas at 1 bar, in eV": {"rev-vdW-DF2": [-1.39, -1.91, -2.01, -2.11], "r²SCAN+rVV10": [-1.5, -2.02, -2.12, -2.22], "optB88-vdW": [-1.15, -1.67, -1.76, -1.87], "RPBE": [-1.21, -1.73, -1.83, -1.93]}, "agreement": "The functionals agree on the sign at 300 °C, where they differ by up to 0.36 eV, or 19% of its mean size."}}, "decomposition_in_the_gas": {"method": "Single points in Gaussian bases in our DFT code, on PBE0-D3(BJ) structures, for the single steps that a search with the learned potential OrbMol-v2 found likeliest. Saddles have transition-state theory's rates, and bonds that break without one a ceiling, from rejoining at every collision. The rates are for 10 Pa of the vapour in 100 Pa of N2, and are forward ones alone, so less is lost where the products rejoin. Surfaces, chains and routes of several steps aren't counted, and can be far faster. Against 5 measured rates of silanes' and aluminium alkyls' eliminations at high pressure, the rates were off by a mean factor of 18.1 in ωB97M-V, 19.8 in PBE0-D3(BJ) and 86.0 in r²SCAN-D4. As free-energy barriers, in ωB97M-V, 8 differences between them of over 0.2 eV (0.68 on average) were 29% off, and 100% had the right sign. So ωB97M-V missed our pass mark (tenfold, with differences under 50% off and 85% right in sign). No transition metal's rate was checked, nor the slowing at low pressure. These rates aren't in the simulation.", "Ru(Me-amd)2(CO)2": {"fastest_at_400_°C": "Ru(Me-amd)2(CO)2 → Ru(Me-amd)2(CO) + CO", "log10 of a ceiling on the calculated channels' forward rate per second at 200, 300 and 400 °C": {"ωB97M-V": [0.5, 3.6, 5.7], "PBE0-D3(BJ)": [-1.7, 1.6, 4.0], "r²SCAN-D4": [-1.7, 2.1, 3.8], "ωB97M(2)": [-1.5, 2.0, 4.4], "CCSD(T)": [-0.5, 2.7, 5.0]}}, "SiH4": {"fastest_at_400_°C": "SiH4 → SiH2 + H2", "doubts": ["This molecule is one of the check's. At 837 °C and high pressure, ωB97M-V's rate for single molecules is 7.4 times too slow."], "log10 of the calculated channels' forward rate per second at 200, 300 and 400 °C": {"ωB97M-V": [-13.9, -9.4, -6.3], "PBE0-D3(BJ)": [-14.8, -10.2, -6.9], "r²SCAN-D4": [-15.2, -10.5, -7.2], "ωB97M(2)": [-14.9, -10.2, -7.0], "CCSD(T)": [-14.4, -9.8, -6.7]}}}}, "simulated_growth": {"about": "Simulated every 25 °C. Growth is the metal's atoms a nm² in the last cycle, and counts from 0.15. It's unlimited, as in chemical vapour deposition, if it's over 30 or if a dose of the precursor by itself still deposits over a quarter as much after 200 to 1,900 s of it, on the shared steps, which lack any traps or routes that this cycle's add. That deposit may then still be changing, by tenfold or more. What one reactant deposits otherwise is named at about that share, and etching is a net loss of the metal. Such rates assume an endless supply of gas. Self-limited growth needn't be saturated, since the cycle may clear the residues that stop a reactant by itself. A window is where growth is self-limited, the metal's share of the deposit is within 9 at.% of the film's, the precursor doesn't go on depositing with its residues, and no foreign solid is named. One is named only if it's favoured at the end of every dose (in unlimited growth, of the precursor's), among the elements and the incomplete set of compounds, nearly all binary, that were calculated. The face also has to hold over one atom a nm² of each of its foreign elements, even if only in whole ligands, so a solid may be favoured within a window too. Of several, the one that gains most for each of its atoms is named, though another may be more stable. All four functionals put every checked deposition from a halide, a carbonyl or RuO4 too far uphill, by about half of its enthalpy's mean size, so a lack of growth, or etching, may be false even where they agree.", "doubt": "As the precursor lands, a ligand already lets go of much of its hold on the metal, so its binding includes that, and its first barriers aren't those of the whole molecule. Whether a search finds such a form is partly chance, and can make similar precursors' binding differ by over 2 eV. The precursor's carbon has no sink in the model's main runs, so any that stays shuts the face, and limits the growth by assumption. A lack of deposition by the precursor alone, or a window's upper end, is therefore no sign that it's stable. In the other limit, if its carbon can also become graphite with no barrier, which may be too easy, the precursor alone first goes on depositing at 175 °C in rev-vdW-DF2. Only bare C atoms and chains become graphite, so any other fragments can jam the face, and delay that by over 100 K.", "rev-vdW-DF2": {"outcomes": {"50 to 125 °C": "no growth of Ru, with solid Si3N4 favoured", "150 to 650 °C": "no growth of Ru, with solid SiC favoured"}, "°C": [100, 150, 200, 250, 300, 350, 400], "Ru in a cycle": [0, 0, 0, 0, 0, 0, 0], "Ru from the precursor alone, with no sink for its carbon": [0, 0.017, 0, 0, 0, 0, 0], "Ru from the precursor alone, if its residues can form solids, and its carbon graphite, with no barrier": [0, 0.079, 0.54, 6.2, 36, 13, 52], "C left in broken ligands by its first dose": [12, 14, 12, 13, 13, 12, 12], "at_400_°C_where_the_cycles_give_no_growth": {"left_on_each_nm2": {"Si*": 16, "C2*": 6.1, "C*": 0.1}, "most_limiting_step": "None was found within a few cycles, but making C2H2* → C2H2(g) ten times faster both ways helps later. Over the last 20 of 200 more cycles the mean growth is 0.00064 with that haste, and 0.00015 without. No other step was followed so long."}}, "r²SCAN+rVV10": {"outcomes": {"50 to 175 °C": "no growth of Ru, with solid Si3N4 favoured", "200 to 650 °C": "no growth of Ru, with solid SiC favoured"}, "°C": [100, 150, 200, 250, 300, 350, 400], "Ru in a cycle": [0, 0, 0, 0, 0, 0, 0], "Ru from the precursor alone, with no sink for its carbon": [0, 0, 0.011, 0, 0, 0, 0], "Ru from the precursor alone, if its residues can form solids, and its carbon graphite, with no barrier": [0, 0, 0.25, 0.6, 3.6, 13, 56], "C left in broken ligands by its first dose": [12, 12, 15, 12, 13, 13, 12], "at_400_°C_where_the_cycles_give_no_growth": {"left_on_each_nm2": {"Si*": 17, "C2*": 6.3, "C*": 0.055}, "most_limiting_step": "C2H2* → C2H2(g), in the dose and purge of SiH4. Its barrier on the bare face is 3.50 eV. Made ten times faster both ways, it raises the growth a few cycles later from 0.00024 to 0.00038, the most of 2 tried that pile up no residue. Over the last 20 of 200 more cycles the mean growth is 0.003 with that haste, and 9e-05 without."}}, "optB88-vdW": {"outcomes": {"50 to 150 °C": "no growth of Ru, with solid Si3N4 favoured", "175 to 650 °C": "no growth of Ru, with solid SiC favoured"}, "°C": [100, 150, 200, 250, 300, 350, 400], "Ru in a cycle": [0, 0, 0, 0, 0, 0, 0], "Ru from the precursor alone, with no sink for its carbon": [0, 0.0065, 0, 0, 0, 0, 0], "Ru from the precursor alone, if its residues can form solids, and its carbon graphite, with no barrier": [0, 0.017, 0.71, 3.5, 60, 620, 3600], "C left in broken ligands by its first dose": [12, 15, 9.5, 13, 12, 12, 12], "at_400_°C_where_the_cycles_give_no_growth": {"left_on_each_nm2": {"Si*": 16, "C2*": 6.0, "C*": 0.14}, "most_limiting_step": "None was found within a few cycles, but making C2H2* → C2H2(g) ten times faster both ways helps later. Over the last 20 of 200 more cycles the mean growth is 0.021 with that haste, and 0.00035 without. No other step was followed so long."}}, "RPBE": {"outcomes": {"50 to 650 °C": "no growth of Ru, with solid Ru2Si3 favoured"}, "°C": [100, 150, 200, 250, 300, 350, 400], "Ru in a cycle": [0, 0, 0, 0, 0, 0, 0], "Ru from the precursor alone, with no sink for its carbon": [0, 0, 0, 0, 0, 0, 0], "Ru from the precursor alone, if its residues can form solids, and its carbon graphite, with no barrier": [0, 0, 0, 0, 0, 0, 0], "C left in broken ligands by its first dose": [3.2, 3.2, 2.6, 2.3, 1.2, 0.72, 0.45], "at_400_°C_where_the_cycles_give_no_growth": {"left_on_each_nm2": {"Si*": 16, "C*": 1.0, "N*": 0.51}, "most_limiting_step": "The face is still slowly filling with C and N, of which the doses remove less than they bring."}}, "rev-vdW-DF2, if every adsorbate crowds every other": {"50 to 225 °C": "no growth of Ru, with solid Si3N4 favoured", "250 to 650 °C": "no growth of Ru, with solid Ru2Si3 favoured"}}, "one_simulated_cycle": {"about": "Cycle 100 of rev-vdW-DF2's simulation at 400 °C, on each nm². Only the largest amounts are given.", "doses": [{"dose": "Ru(Me-amd)2(CO)2", "gases_given_off_less_taken_up": {}, "left_after_its_purge": {"Si*": 16, "C2*": 6.1, "C*": 0.1}}, {"dose": "SiH4", "gases_given_off_less_taken_up": {}, "left_after_its_purge": {"Si*": 16, "C2*": 6.1, "C*": 0.1}}]}, "simulated_window_up_to_400_°C": {"rev-vdW-DF2": "none", "r²SCAN+rVV10": "none", "optB88-vdW": "none", "RPBE": "none", "agreement": "No functional has one.", "rev-vdW-DF2, if every adsorbate crowds every other": "none"}}